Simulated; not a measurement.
{"material": "amorphous SiO₂/largely crystalline HfO₂ with an oxide layer of 75% W and 25% Y", "family": "dipole layers between amorphous silica and largely crystalline hafnia", "design": {"dopant": "Y", "codopant": "W", "share": 75}, "added_cations_1e14_per_cm2": {"W": 5.44, "Y": 1.81}, "method": "Learned potentials made this structure. NEP89 quenched the two films, and PET-MAD relaxed them, and then, with every mass set to 25 u, melted the middle of the stack at 5000 K, held it at 3200 K for 4.5 ps, cooled it to 1400 K in 9 ps and then to 100 K, and relaxed it. r²SCAN at 500 eV (PAW, Γ point, dipole correction) then relaxed it for up to 12 steps, towards 0.12 eV/Å. Atoms tagged 0 stayed where the potentials put them, and those tagged 2 moved as one body. The undoped stacks' and crystalline oxides' values were calculated beforehand in the DFT code, with the same PAW files. A threshold shift is the vacuum step of a blank, which is the same stack with a layer of HfO₂, less this stack's.", "check_against_measurements": "This method missed its check: for six elements, differences between mean shifts were 0.32 V off, where 0.25 was allowed and predicting no change gives 0.44. That supports a large change's direction, and not its size. The other quantities are unchecked. No measured shift was compared for W. Measured with Y alone, in other stacks: −0.14 V for 0.1 nm of its oxide, and −0.22 V for 0.7 nm (Zheng et al., IEEE Transactions on Electron Devices, 2022).", "limits": "There is no silicon channel, gate metal or fixed charge, and the layer was put at the interface by hand. The potentials have no explicit long-range electrostatics. PET-MAD's energies favour large dipoles more than r²SCAN's do, so it probably exaggerates differences between layers. The slab's free faces can set its gap. The melt's height is fixed by an assumed volume for each oxide, which the added thickness mostly repeats.", "note": "This is one small glass. Its step scatters from glass to glass by 0.6 to 1.2 V, depending on the layer, so only the mean of many is a prediction. A state's shares are as the DFT code divides it among the atoms, and another division would give other shares.", "zero_of_the_shifts": "The blank only adds HfO₂ to HfO₂, which should shift nothing, yet its vacuum step lies 0.26 ± 0.05 V from that of the stack with no layer, for an unknown cause. So the zero of these shifts is unsure by about that much, and those from the blank were mostly more negative than the measured ones. This layer's mean shift is negative from the blank and positive from the stack with no layer, so the calculation doesn't show which way it moves a threshold.", "threshold_shift_of_all_cells_V": {"mean": -0.235, "standard_error": 0.076, "cells": 127, "mean_from_the_stack_with_no_layer": 0.027}, "r2SCAN": {"vacuum_step_hafnia_less_silica_eV": -2.024, "slab_gap_eV": 2.809, "highest_filled_state_shares": {"Si": 0.04, "O": 0.95, "Hf": 0.0, "W": 0.0, "Y": 0.01}, "lowest_empty_state_shares": {"Si": 0.01, "O": 0.39, "Hf": 0.04, "W": 0.55, "Y": 0.0}, "threshold_shift_V": -0.378, "largest_force_left_eV_per_angstrom": 0.042, "dopants": {"W": {"effective_coordination_number": 4.93, "oxygen_bond_angstrom": 1.863, "share_of_its_oxygens_on_Si": 0.37, "share_of_its_oxygens_on_Hf": 0.47}, "Y": {"effective_coordination_number": 4.95, "oxygen_bond_angstrom": 2.235, "share_of_its_oxygens_on_Si": 0.55, "share_of_its_oxygens_on_Hf": 0.0}}, "Si_O_Si_bridges": 39, "oxygens_on_one_Si": 18, "O_O_bonds": 0}, "structure_from_the_learned_potentials": {"cell_angstrom": [10.5, 10.5, 30.0], "elements": "Si O O O O O Si Si Si O O Si O O O O Si O Si O O Si Si O O O Si O O Si O O Si Si O Si O Si O O Si Si Si O O O O O Si O O O O O O O O O Si O O O Si O Si O Si O O O Si O Hf Hf Hf O O O O O O O O O O O O Hf Hf Hf O O Hf Hf Hf O Hf Hf O Hf Hf O O O O O Hf O O O Hf Hf O Hf O O O Hf O Hf O O O O O O O O Hf O O O O O O Hf Hf Hf O Hf O O O O O O O O O W O O O O O O Y Y O O W O W O W O O O W O O O W", "tags": "11100010111010010101100000010100011110001100100101010010101101101001010122221122211221111112112221212121112211112111221221111222221221212221112211111111111111111111111111111", "positions_angstrom": [[1.307, 8.894, 12.212], [0.692, 5.36, 10.966], [4.009, 0.175, 9.289], [1.648, 9.165, 5.412], [3.771, 7.743, 5.034], [7.476, 1.032, 5.675], [2.851, 2.518, 12.635], [8.667, 5.42, 8.088], [1.925, 8.38, 15.068], [0.456, 0.972, 15.512], [6.012, 5.345, 12.152], [5.131, 8.196, 5.821], [7.494, 6.214, 14.269], [7.151, 5.95, 7.968], [3.136, 3.356, 6.977], [5.091, 9.471, 11.328], [9.757, 3.975, 6.066], [9.705, 8.18, 10.25], [4.71, 3.02, 6.949], [3.018, 0.962, 12.669], [2.038, 4.367, 9.089], [0.182, 9.459, 6.028], [2.316, 7.725, 5.73], [6.136, 0.165, 7.697], [9.752, 8.157, 5.691], [8.655, 4.036, 7.254], [6.038, 0.501, 6.138], [0.505, 7.431, 12.232], [9.465, 2.635, 5.26], [2.078, 4.543, 10.697], [4.958, 1.707, 6.011], [1.26, 6.576, 5.311], [10.224, 6.617, 5.876], [3.798, 9.383, 10.3], [4.283, 3.303, 12.618], [7.383, 6.015, 12.687], [1.667, 6.848, 15.221], [5.891, 5.716, 6.979], [1.317, 1.88, 8.279], [0.708, 3.971, 6.783], [5.36, 1.084, 8.897], [4.439, 4.933, 12.509], [0.189, 0.71, 8.438], [9.818, 6.382, 7.447], [6.247, 0.518, 12.945], [0.458, 9.828, 7.604], [9.933, 0.17, 5.312], [8.934, 5.22, 12.534], [9.016, 1.282, 6.028], [1.973, 3.083, 11.378], [6.062, 6.858, 5.805], [10.184, 0.333, 9.901], [9.345, 1.273, 7.649], [4.539, 5.926, 7.871], [3.776, 7.885, 9.644], [2.402, 7.455, 7.34], [8.876, 5.926, 16.79], [9.585, 5.311, 5.138], [9.499, 9.727, 10.868], [3.414, 5.304, 11.235], [4.741, 8.423, 7.392], [2.328, 9.318, 11.019], [8.023, 7.22, 17.37], [5.104, 2.772, 8.494], [6.437, 0.04, 11.459], [5.697, 9.625, 5.315], [1.774, 3.389, 7.848], [2.274, 8.903, 13.522], [5.662, 4.224, 6.38], [3.955, 5.581, 13.864], [3.788, 7.325, 8.147], [6.242, 1.117, 10.241], [4.38, 4.486, 24.526], [7.88, 9.738, 24.544], [6.13, 1.822, 23.429], [7.88, 0.706, 23.152], [0.873, 2.187, 19.34], [6.179, 1.904, 21.065], [6.132, 8.444, 24.914], [4.381, 3.233, 22.941], [7.884, 8.488, 22.959], [5.204, 9.534, 17.832], [3.856, 7.406, 19.213], [6.128, 5.633, 24.959], [6.127, 0.387, 24.965], [10.362, 10.366, 17.905], [4.098, 10.318, 20.278], [9.968, 4.569, 17.94], [4.56, 8.407, 20.773], [4.683, 3.494, 20.806], [6.477, 9.438, 20.249], [4.38, 0.706, 23.144], [7.747, 2.4, 16.996], [0.812, 3.46, 20.91], [4.38, 9.74, 24.541], [0.88, 0.707, 23.145], [0.88, 4.487, 24.532], [7.885, 3.273, 20.421], [4.382, 8.485, 22.958], [5.857, 0.608, 19.326], [7.878, 4.486, 24.53], [0.306, 4.63, 15.843], [2.63, 0.39, 24.962], [8.392, 0.644, 15.976], [5.914, 1.558, 17.387], [1.773, 5.192, 20.939], [2.632, 7.076, 23.438], [9.626, 3.194, 24.905], [2.627, 7.541, 21.307], [8.729, 8.56, 16.708], [2.628, 1.057, 19.603], [0.674, 8.403, 20.849], [9.633, 8.446, 24.915], [7.88, 8.028, 20.742], [9.607, 2.07, 21.282], [7.95, 7.188, 11.708], [7.881, 5.961, 23.146], [9.629, 1.824, 23.433], [9.732, 4.37, 20.025], [9.632, 7.077, 23.44], [2.632, 5.634, 24.959], [4.389, 2.233, 19.213], [6.099, 7.202, 21.346], [9.648, 7.154, 21.377], [4.524, 3.869, 16.775], [2.631, 3.194, 24.897], [0.875, 3.234, 22.948], [9.631, 0.389, 24.966], [2.63, 1.823, 23.428], [7.88, 3.234, 22.944], [2.672, 2.366, 21.252], [9.63, 5.634, 24.96], [0.882, 5.959, 23.145], [8.221, 7.234, 18.957], [0.88, 8.484, 22.958], [9.875, 0.723, 19.732], [0.88, 9.741, 24.54], [6.131, 7.076, 23.438], [6.129, 3.192, 24.898], [8.906, 4.866, 14.827], [6.401, 4.451, 20.771], [7.94, 3.826, 18.426], [4.381, 5.959, 23.141], [2.63, 8.446, 24.912], [9.327, 9.524, 20.549], [7.58, 3.666, 15.549], [3.139, 9.099, 15.876], [1.507, 5.143, 18.267], [9.016, 5.558, 9.684], [9.766, 10.036, 16.292], [5.511, 8.698, 14.985], [1.226, 10.279, 20.309], [7.939, 9.951, 11.158], [0.406, 9.028, 15.274], [10.479, 9.84, 12.177], [9.796, 3.096, 14.193], [4.412, 10.295, 13.796], [2.898, 5.169, 15.666], [7.959, 1.337, 19.15], [1.961, 3.025, 13.972], [4.083, 2.16, 16.858], [3.944, 6.755, 16.726], [9.714, 6.51, 11.166], [9.852, 2.757, 17.067], [2.486, 6.13, 19.518], [6.477, 7.248, 16.996], [4.284, 1.493, 15.253], [2.222, 2.983, 16.46], [4.902, 8.25, 16.583], [2.953, 0.881, 17.666], [3.874, 4.885, 19.64], [1.109, 7.434, 19.212], [0.685, 2.749, 15.32]]}, "structure_after_r2SCAN": {"cell_angstrom": [10.5, 10.5, 30.0], "elements": "Si O O O O O Si Si Si O O Si O O O O Si O Si O O Si Si O O O Si O O Si O O Si Si O Si O Si O O Si Si Si O O O O O Si O O O O O O O O O Si O O O Si O Si O Si O O O Si O Hf Hf Hf O O O O O O O O O O O O Hf Hf Hf O O Hf Hf Hf O Hf Hf O Hf Hf O O O O O Hf O O O Hf Hf O Hf O O O Hf O Hf O O O O O O O O Hf O O O O O O Hf Hf Hf O Hf O O O O O O O O O W O O O O O O Y Y O O W O W O W O O O W O O O W", "tags": "11100010111010010101100000010100011110001100100101010010101101101001010122221122211221111112112221212121112211112111221221111222221221212221112211111111111111111111111111111", "positions_angstrom": [[1.352, 8.882, 12.219], [0.734, 5.33, 10.977], [4.027, 0.184, 9.301], [1.648, 9.165, 5.412], [3.771, 7.743, 5.034], [7.476, 1.032, 5.675], [2.956, 2.551, 12.676], [8.667, 5.42, 8.088], [2.065, 8.423, 15.091], [0.584, 1.031, 15.565], [6.081, 5.393, 12.168], [5.131, 8.196, 5.821], [7.582, 6.23, 14.294], [7.151, 5.95, 7.968], [3.136, 3.356, 6.977], [5.135, 9.468, 11.316], [9.757, 3.975, 6.066], [9.769, 8.167, 10.25], [4.71, 3.02, 6.949], [3.137, 0.996, 12.74], [2.066, 4.345, 9.102], [0.182, 9.459, 6.028], [2.316, 7.725, 5.73], [6.136, 0.165, 7.697], [9.752, 8.157, 5.691], [8.655, 4.036, 7.254], [6.038, 0.501, 6.138], [0.582, 7.408, 12.234], [9.465, 2.635, 5.26], [2.127, 4.53, 10.708], [4.958, 1.707, 6.011], [1.26, 6.576, 5.311], [10.224, 6.617, 5.876], [3.829, 9.386, 10.304], [4.375, 3.355, 12.644], [7.463, 6.035, 12.708], [1.801, 6.9, 15.302], [5.891, 5.716, 6.979], [1.317, 1.88, 8.279], [0.708, 3.971, 6.783], [5.375, 1.089, 8.898], [4.504, 4.982, 12.502], [0.189, 0.71, 8.438], [9.818, 6.382, 7.447], [6.318, 0.506, 12.934], [0.458, 9.828, 7.604], [9.933, 0.17, 5.312], [8.989, 5.218, 12.541], [9.016, 1.282, 6.028], [2.064, 3.079, 11.414], [6.062, 6.858, 5.805], [10.212, 0.324, 9.908], [9.345, 1.273, 7.649], [4.539, 5.926, 7.871], [3.785, 7.892, 9.643], [2.402, 7.455, 7.34], [9.011, 5.978, 16.829], [9.585, 5.311, 5.138], [9.541, 9.709, 10.87], [3.461, 5.312, 11.233], [4.741, 8.423, 7.392], [2.365, 9.34, 11.035], [8.188, 7.271, 17.442], [5.104, 2.772, 8.494], [6.484, 0.031, 11.443], [5.697, 9.625, 5.315], [1.774, 3.389, 7.848], [2.329, 8.906, 13.523], [5.662, 4.224, 6.38], [4.029, 5.656, 13.852], [3.788, 7.325, 8.147], [6.272, 1.112, 10.232], [4.542, 4.546, 24.611], [8.042, 9.798, 24.629], [6.291, 1.881, 23.514], [8.042, 0.766, 23.237], [1.036, 2.223, 19.416], [6.331, 1.941, 21.145], [6.293, 8.504, 24.998], [4.543, 3.292, 23.026], [8.045, 8.547, 23.044], [5.319, 9.59, 17.908], [4.003, 7.442, 19.279], [6.289, 5.693, 25.044], [6.288, 0.447, 25.05], [10.488, 10.428, 17.972], [4.259, 10.367, 20.37], [10.103, 4.616, 17.974], [4.718, 8.446, 20.835], [4.846, 3.522, 20.888], [6.642, 9.466, 20.266], [4.542, 0.765, 23.229], [7.886, 2.444, 17.04], [0.959, 3.495, 20.985], [4.541, 9.8, 24.626], [1.041, 0.766, 23.23], [1.041, 4.547, 24.617], [8.047, 3.317, 20.447], [4.544, 8.545, 23.043], [6.004, 0.645, 19.38], [8.04, 4.545, 24.615], [0.436, 4.667, 15.901], [2.791, 0.45, 25.047], [8.528, 0.69, 16.027], [6.065, 1.603, 17.463], [1.802, 5.285, 20.956], [2.793, 7.135, 23.524], [9.788, 3.254, 24.99], [2.795, 7.587, 21.391], [8.878, 8.614, 16.78], [2.786, 1.102, 19.68], [0.837, 8.452, 20.934], [9.794, 8.506, 25.0], [8.043, 8.077, 20.808], [9.766, 2.121, 21.362], [8.038, 7.212, 11.742], [8.042, 6.021, 23.231], [9.791, 1.884, 23.518], [9.887, 4.382, 20.057], [9.793, 7.137, 23.525], [2.793, 5.694, 25.044], [4.537, 2.291, 19.285], [6.262, 7.264, 21.431], [9.808, 7.209, 21.463], [4.664, 3.909, 16.816], [2.793, 3.254, 24.982], [1.037, 3.293, 23.032], [9.793, 0.449, 25.051], [2.792, 1.883, 23.513], [8.041, 3.294, 23.029], [2.825, 2.422, 21.335], [9.791, 5.694, 25.044], [1.043, 6.018, 23.23], [8.422, 7.276, 19.028], [1.042, 8.544, 23.043], [10.027, 0.764, 19.812], [1.042, 9.8, 24.625], [6.292, 7.136, 23.523], [6.29, 3.252, 24.984], [9.013, 4.915, 14.85], [6.56, 4.478, 20.811], [8.082, 3.887, 18.456], [4.543, 6.019, 23.226], [2.792, 8.506, 24.997], [9.486, 9.578, 20.651], [7.724, 3.71, 15.602], [3.324, 9.146, 15.828], [1.686, 5.218, 18.272], [9.04, 5.562, 9.686], [9.906, 10.094, 16.351], [5.752, 8.813, 15.077], [1.38, 10.32, 20.379], [7.978, 9.93, 11.136], [0.566, 9.092, 15.357], [10.514, 9.818, 12.189], [9.942, 3.147, 14.23], [4.514, 10.285, 13.829], [3.055, 5.226, 15.696], [8.121, 1.402, 19.22], [2.099, 3.086, 14.017], [4.22, 2.2, 16.897], [4.119, 6.817, 16.735], [9.774, 6.496, 11.16], [9.992, 2.8, 17.127], [2.612, 6.178, 19.56], [6.634, 7.31, 17.102], [4.454, 1.528, 15.303], [2.367, 3.005, 16.509], [5.083, 8.314, 16.633], [3.118, 0.924, 17.743], [3.984, 4.931, 19.785], [1.265, 7.511, 19.279], [0.82, 2.809, 15.367]]}, "run_times": ["melt and quench of 2 cells with the learned potential PET-MAD, 64 runs (173 atoms): 2,105 to 6,368 s each on 4 vCPUs (AMD EPYC, Intel Xeon).", "r²SCAN relaxation, 128 runs (173 atoms): 142 to 796 s each on 16 vCPUs (AMD EPYC, Intel Xeon).", "HSE06 single point, 4 runs (173 atoms): 520 to 941 s each on 16 vCPUs (AMD EPYC, Intel Xeon)."]}